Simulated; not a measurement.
{"formula": "La2SiO5", "space_group": "C2/c", "property": "point defect", "of": {"defect": "N on O's site", "site": ["O", "8f", 0.2047, 0.4439, 0.4344]}, "method": {"name": "HSE06 supercell at one k-point, with the atoms held where r²SCAN left them after a search in PBEsol, and corrected for its size", "program": "VASP 6.6.1, with our DFT code for the band gap and the permittivities, and pydefect 0.10.1 for the correction"}, "notes": ["Each charge's spin was chosen at a k-point that splits degenerate levels, and in PBEsol unless another came close there, so a higher one may be the true one. Only the nearest neighbours are listed, so longer bonds may be left out.", "The remaining notes are on the crystal's structure and ground state.", "The gap in r²SCAN is typically 20 to 30% too narrow, by our tests."], "caution": "Some of these results are doubtful; see the notes after them.", "structure": {"cell": {"a": 11.433, "b": 11.853, "c": 11.655, "beta": 98.8}, "sites": [["La", "8f", 0.0253, 0.1383, 0.4294], ["La", "8f", 0.1411, 0.3571, 0.9302], ["La", "8f", 0.1915, 0.3327, 0.2575], ["Si", "4e", 0, 0.8725, 0.25], ["Si", "8f", 0.1683, 0.4023, 0.5595], ["O", "4e", 0, 0.248, 0.25], ["O", "8f", 0.0217, 0.0514, 0.637], ["O", "8f", 0.0595, 0.3123, 0.5389], ["O", "8f", 0.1155, 0.2077, 0.7898], ["O", "8f", 0.1293, 0.4818, 0.1197], ["O", "8f", 0.1659, 0.22, 0.0767], ["O", "8f", 0.2047, 0.4439, 0.4344], ["O", "8f", 0.2159, 0.1567, 0.3661]], "relaxed_in": "r²SCAN", "starting_structure": "a calculated one from the Materials Project"}, "values": {"host_band_gap_eV": 5.57, "stable_charges": [1, 0, -1], "transition_levels": [{"charges": "+1/0", "above_valence_band_eV": 1.1, "below_conduction_band_eV": 4.46}, {"charges": "0/-1", "above_valence_band_eV": 2.22, "below_conduction_band_eV": 3.35}]}, "ground_state": {"method": "r²SCAN", "program": "our DFT code", "energy_above_hull_meV_per_atom": 76, "magnetic_order": "none"}, "notes_on_the_results": {"notes": ["Charges from +1 to −1 were calculated, in a supercell of 96 atoms whose images lie 11.4 Å apart. There, at one mean-value k-point, away from Γ, VASP relaxed 13 defect structures with PBEsol, and then, with r²SCAN, the best at each charge that the defect held. A relaxation stops, often at its first step in the second functional, once it is predicted to gain under 4 meV more in the first or 8 meV in the second, and that gain is counted. One that runs out of steps may have up to 50 meV left. The size correction (after Kumagai and Oba) uses a static permittivity of 11.6 to 15.0 by axis. Of three sites it is on the one that is lowest at a charge of −1, by 0.13 and 0.30 eV in PBEsol. Its other charges were started only there, and on another site its levels may differ. Of the eight sites that O has, only three were calculated.", "VASP then ran HSE06 on three of the defect's structures and on the perfect cell, with the atoms held. Those are the states that were stable in r²SCAN or might become so, and the hybrid hasn't tested any other charge. The valence-band top is the perfect cell's highest level, moved by r²SCAN's step from its k-point to the true top, and the gap of 5.6 eV is HSE06's by our DFT code.", "As the Fermi level rises through the gap, the defect's charge goes from +1 to 0, then −1. (+1/0) lies 1.10 eV above the valence-band top and 4.46 eV below the conduction-band bottom. (0/−1) lies 2.22 eV above the valence-band top and 3.35 eV below the conduction-band bottom.", "Counting from the valence-band top, the study from r²SCAN's energies, in the same gap, has (+1/0) at 1.16 eV; (0/−1) at 2.18 eV.", "At a charge of −1, it has 1 Si at 1.70 Å and 2 La at 2.40 to 2.44 Å, where O had 1 Si at 1.65 Å and 2 La at 2.43 to 2.47 Å, and lies 0.3 Å off the site. At a charge of 0, with one unpaired electron and 81% of the atoms' spin on one N, it has 1 Si at 1.74 Å and 2 La at 2.47 to 2.55 Å, where O had 1 Si at 1.65 Å and 2 La at 2.43 to 2.47 Å. At a charge of +1, with two unpaired electrons and 75% of the atoms' spin on one N, it has 1 Si at 1.78 Å and 2 La at 2.60 to 2.63 Å, where O had 1 Si at 1.65 Å and 2 La at 2.43 to 2.47 Å.", "Much of the conduction-band bottom lies on La, whose 4f levels r²SCAN misplaces, so the defect's levels are less sure than usual.", "HSE06 often makes so wide a gap too narrow, by a few tenths of an eV or, in the widest, by over 2 eV, so levels may lie further from one edge or both than is given, and one just inside the true gap may be missed.", "The remaining notes are on the crystal's structure and ground state.", "The crystal lies 76 meV per atom above another structure of this formula, one from the Materials Project in space group P2_1/c."], "on_the_method": {"known_error": "Only two deep acceptors' levels were checked, which were 0.06 and 0.13 eV deeper than measured."}}, "run_times": {"this_property": ["Our DFT code, r²SCAN single point (48 atoms, 16 k-points): 11 s on 16 vCPUs (AMD EPYC).", "Our DFT code, HSE06 single point (48 atoms, 8 k-points): 3.7 min on 32 vCPUs (AMD EPYC).", "Our DFT code, r²SCAN single point with band energies (48 atoms, 30 k-points, bands at 4 k-points): 18 s on 16 vCPUs (AMD EPYC).", "Our DFT code, r²SCAN DFPT Γ-point phonons, permittivity and Born charges with their ground state (48 atoms, 16 k-points, further k-points of its own for the field's response): 2.8 min on 16 vCPUs (AMD EPYC).", "pydefect, finite-size charge corrections, 14 runs: 2 to 4 s each on 4 vCPUs (AMD EPYC), summing to 33 s.", "Its runs, timed or not, include those on the perfect crystal, and the semilocal search for the defect's structures."]}}